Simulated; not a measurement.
{"reaction": "[Ti(C₂H₄NO₂)₂(OH)₂] ⇌ [TiO(C₂H₄NO₂)₂(OH)]⁻ + H⁺", "what": "Loss of a proton from Ti(IV) with 2 × glycinate, at a net charge of 0", "ligand": {"name": "glycinate", "as_a_neutral_molecule": "C₂H₅NO₂", "SMILES_without_its_movable_protons,_and_with_its_donors_numbered": "[NH2:1]CC([O-:2])=[O:3]"}, "about": "An equilibrium in water at 25 °C and infinite dilution, of the sort that decides what wet etches, cleans and polishes dissolve and keep in solution. A complex here has one central atom, and is given in its lowest form found, with whatever number of bound waters that has. Ions and ligands are crossed to fill series, so many of these species would really precipitate, polymerise or react further, or form too slowly to be seen, and none of that is considered.", "series": ["Loss of a proton from M(IV) with 2 × glycinate, at a net charge of 0", "Loss of a proton from Ti(IV) with 2 × L, at a net charge of 0", "Loss of a proton from Ti(IV) with n × glycinate, at a net charge of 0", "Loss of a proton from Ti(IV) with 2 × glycinate, at a net charge of q"], "method": {"solvent": "There are two models of the water, both inside a continuum. The fuller one gives each solute 12 explicit outer waters, beyond any that are bound to its centre. The other has no outer waters. The continuum has no hydrogen bonds, and hydrates small or highly charged ions too weakly, so without outer waters a reaction that neutralises charge is often too favourable by many powers of ten.", "structures": "The learned potential OrbMol-v2, with a cheap continuum and corrections from DFT, searched the number of bound waters, the donors, the protons' places, the shape and the conformation. The lowest forms were then relaxed in B3LYP-D4 by PySCF, in C-PCM water with SMD's radii, with def2-SVP on H to F, def2-TZVP on heavier atoms (less the main groups' f functions), and diffuse functions on N, chalcogens and halogens. They were ranked by their free energy in ωB97M-V, the main method, less 8 kJ/mol for each bound water, which is our estimate of its gain from outer waters. The lowest was given outer waters, as were any close second and any likely form with one or two more bound waters, which may last only among outer ones. The lowest of those was then taken, by that method and the potential's vibrations, or by DFT's own where those were in doubt. It's used in every method. The model with no outer waters uses the form from which that cluster was begun, which needn't be its own lowest. Except under its clusters, a species is described below as it is with no outer waters.", "outer_waters": "The learned potential searched about 250 arrangements of the outer waters on that form, and B3LYP-D4 relaxed the whole of the likeliest cluster in which the solute keeps its protons and ligands. Its vibrations are from one-sided differences of DFT's forces, less the potential's estimate of their anharmonic error. A solute X has the chemical potential of X(H₂O)₁₂, less that of (H₂O)₁₂ at a twelfth of the liquid's concentration. One minimum so stands for the liquid's many arrangements. Bound waters may come off as it relaxes, which leaves more than 12 outer ones, and those further ones are subtracted at water's own chemical potential. The solute's conformation isn't searched again among the waters, so it may keep an inner hydrogen bond that they would really open. A free ligand, or an ion with only water's ligands, usually has the mean of two or three independent searches. Any CCSD(T) value with outer waters is ωB97M-V's, plus what CCSD(T) changes in the reaction without them, in which each proton is for this counted as H₃O⁺ less H₂O. There is none if a species has another form among the waters.", "free_energies": "All methods share the terms for nuclear motion: a rigid rotor with B3LYP-D4's unscaled harmonic vibrations, from differences of its forces, with Grimme's free-rotor entropy for modes under about 100 cm⁻¹. Small imaginary wavenumbers, which waters' nearly free turns often give, count as real. The terms include the spin's multiplicity and the symmetry number, which for a complex and its clusters is that of its donors on the nearest ideal polyhedron, halved if it's chiral and its ligand isn't. A linear complex has the whole molecule's, if that is larger. Other forms, conformers and orbital degeneracy aren't counted. Solutes are at 1 mol/L, and water is the pure liquid.", "stand_ins": "So it searched again, with a closed-shell element standing in for the centre, for the outer waters of [Ti(C₂H₄NO₂)₂(OH)₂], and for the forms and outer waters of [TiO(C₂H₄NO₂)₂(OH)]⁻. DFT relaxed both results with the real element, and the second was taken if it was clearly lower or a new form.", "energies": "Final energies are single points by PySCF, in the def2-TZVPD basis with density fitting, in SMD's continuum of water at 25 °C, with SMD18's radii for Br and I and at least 2 Å for each metal. Elements past Kr have def2's scalar-relativistic core potentials, and there is no other relativity, no spin–orbit coupling and no counterpoise correction. The second continuum is C-PCM, with 1.2 times the van der Waals radii (1.32 Å for H, and at least 2.4 Å for metals) and no surface tensions. The values in a vacuum are on the same structures. There most ions with two or more negative charges don't bind their last electrons, which only the basis holds in. CCSD(T) is a composite estimate of its basis limit in a vacuum, with ωB97M-V's solvation energy added: Hartree–Fock in quadruple zeta, MP2's correlation extrapolated from triple and quadruple zeta (both by PySCF), and Psi4's DLPNO-CCSD(T) less its local MP2 in triple zeta, with its normal cut-offs, but for a tight one on pairs and looser ones on triples. The bases are jun-cc-pV(n+d)Z for H, B to F and Al to Cl, cc-pwCVnZ for the d block, and aug-cc-pwCVnZ less its highest diffuse shell for the heavier p block, with core potentials from Cu on. The d block's outer cores and the heavier p block's d shells are correlated, and other cores are frozen. On 14 small reactions of ours, the local approximation was 0.014 eV (0.6% of their mean size) from canonical CCSD(T) on average, and at most 0.04 eV (3%), and bound every complex a little too weakly. The local approximation can err more for a metal's oxo ions than for other species. On seven such reactions it was within 0.04 eV of canonical CCSD(T) for four, and off by 1.0, 2.2 and 2.3 powers of ten for the rest, the last being for HMnO₄'s pKa with no outer waters, which it puts at −2.0 against the canonical −4.3 (about 50% off).", "water": "With outer waters, a water molecule's chemical potential is the step from (H₂O)₁₂ to (H₂O)₁₃, by the means of about 16 searches of each. Without them, it's that of one molecule in the continuum, at 55.34 mol/L.", "protons": "With outer waters, the proton's chemical potential is calculated, as the step from (H₂O)₁₂ to H⁺(H₂O)₁₂. Without them it isn't calculated: its hydration free energy is −1112.5 kJ/mol, which Tissandier and colleagues derived from measurements (as given by Kelly, Cramer and Truhlar, J. Phys. Chem. B 111, 408).", "properties": "Charges, spins and Wiberg's bond orders are of ωB97M-V's orbitals in SMD, in intrinsic atomic orbitals that are built on the free atoms' Hartree–Fock orbitals. The frontier levels are that calculation's too, where the lowest empty one is often a diffuse state, and the dipole is about the centre of mass.", "tests": "Of 464 species that were searched again with twice the starts, 13 came out over 14 kJ/mol lower with outer waters, which is 2.5 powers of ten in a constant, and 13 as much higher. The largest fall was 25 kJ/mol. Of 925 searches of outer waters on ions that had several, 1 ended over 25 kJ/mol above their middle one, or the lower of two. Such a stray is left out, but wouldn't be noticed in a complex with a ligand, which nearly always has only one. In 189 reactions with no outer waters, ωB97M-V/def2-QZVPPD was 2.9 kJ/mol from the main method on average (4.2% of their free energies' mean size). In 189 reactions with no outer waters, ωB97M-V by Psi4 was 0.9 kJ/mol from the main method on average (1.3% of their free energies' mean size).", "runs": "The runs below include those on rival forms, whose warnings needn't apply to the forms that are used."}, "results": [{"model": "with 12 outer waters", "equation": "[Ti(C₂H₄NO₂)₂(OH)₂] ⇌ [TiO(C₂H₄NO₂)₂(OH)]⁻ + H⁺", "known_error": "Against 183 pKa values of complexes and oxoacids that were measured, or follow from measured constants, ωB97M-V's values with 12 outer waters were 1.6 powers of ten off on average (26% of their mean size), with a mean error of −0.3. The other methods' average misses were: PBE0-D3(BJ) 2.2, r²SCAN-D4 2.6, CCSD(T) 2.1 (on 81). Between like-charged cases that differ only in the ion or the ligand, the 1548 changes were off by 55% of their measured mean size, and 90% of the 1221 of a power of ten or more had the right sign. Within one oxidation state, the 563 changes were off by 80% of their measured mean size, and 85% of the 362 of a power of ten or more had the right sign. The check of ωB97M-V, whose marks were 2 powers of ten, 50% and 85%, was missed. For the 50 with this case's charges, the mean error was −1.0, with a standard deviation of 2.2. For the 3 with this ion, the mean error was −1.4. Too few have this ligand to give an error for those.", "scatter": "Independent searches of one solute's outer waters scatter by about 6 kJ/mol, which here is a standard deviation of about 1.4 in the value.", "pKa": {"ωB97M-V": 3.9, "PBE0-D3(BJ)": 3.8, "r²SCAN-D4": 3.0}}, {"model": "with no outer waters", "equation": "[Ti(C₂H₄NO₂)₂(OH)₂] ⇌ [TiO(C₂H₄NO₂)₂(OH)]⁻ + H⁺", "known_error": "Against 184 pKa values of complexes and oxoacids that were measured, or follow from measured constants, ωB97M-V's values with no outer waters were 3.7 powers of ten off on average (61% of their mean size), with a mean error of −1.6. The other methods' average misses were: PBE0-D3(BJ) 3.7, r²SCAN-D4 3.6, LC-ωPBE-D3(BJ) 3.8, CCSD(T) 4.3 (on 98). Between like-charged cases that differ only in the ion or the ligand, the 1583 changes were off by 91% of their measured mean size, and 87% of the 1256 of a power of ten or more had the right sign. Within one oxidation state, the 564 changes were off by 118% of their measured mean size, and 85% of the 363 of a power of ten or more had the right sign. The check of ωB97M-V, whose marks were 2 powers of ten, 50% and 85%, was missed. For the 51 with this case's charges, the mean error was −1.4, with a standard deviation of 3.9. For the 3 with this ion, the mean error was −6.1. Too few have this ligand to give an error for those.", "pKa": {"ωB97M-V": 5.4, "PBE0-D3(BJ)": 9.1, "r²SCAN-D4": 8.3, "LC-ωPBE-D3(BJ)": 8.0}, "in_another_continuum": {"ωB97M-V in C-PCM": 7.3}}], "free_energy's_parts_kJ_per_mol": {"ωB97M-V energy in a vacuum": 1346.1, "ωB97M-V SMD solvation": -157.5, "the protons' cited hydration": -1112.5, "B3LYP-D4 nuclear motion, with spin and symmetry": -45.1, "total with no outer waters": 31.0, "ωB97M-V change to the model with outer waters": -8.9, "total with 12 outer waters": 22.1}, "species": [{"species": "[Ti(C₂H₄NO₂)₂(OH)₂]", "spin": "singlet", "coordination_number": 6, "shape": "distorted octahedral", "opposite_each_other": ["OH and amine N of C₂H₄NO₂", "OH and carboxyl O of C₂H₄NO₂", "amine N of C₂H₄NO₂ and carboxyl O of C₂H₄NO₂"], "bonds_to_the_centre": [{"donor": "carboxyl O of C₂H₄NO₂", "B3LYP-D4_lengths_Å": [1.962, 2.005], "ωB97M-V_bond_orders": [0.59, 0.51]}, {"donor": "amine N of C₂H₄NO₂", "B3LYP-D4_lengths_Å": [2.198, 2.302], "ωB97M-V_bond_orders": [0.4, 0.29]}, {"donor": "OH", "B3LYP-D4_lengths_Å": [1.811, 1.837], "ωB97M-V_bond_orders": [1.06, 0.99]}], "ωB97M-V_charges_e": {"Ti": 1.46, "C₂H₄NO₂, on average": -0.39, "OH, on average": -0.34}, "most_positive_proton": {"on": "O", "ωB97M-V_charge_e": 0.415, "B3LYP-D4_bond_length_Å": 0.969}, "ωB97M-V_levels_eV": {"highest filled": -10.372, "lowest empty": 0.35}, "ωB97M-V_dipole_D": 19.17, "ωB97M-V_SMD_solvation_energy_kJ_per_mol": -193.0, "CCSD_T1_diagnostic": 0.0217, "B3LYP-D4_zero_point_energy_kJ_per_mol": 437.8, "symmetry_number": 0.5, "searched": {"relaxations by the learned potential": 264, "constitutions ranked by DFT": 32, "forms that DFT began to relax": 9}, "other_forms": [{"form": "[TiO(C₂H₄NO₂)(C₂H₅NO₂)(OH)]", "spin": "singlet", "shape": "trigonal bipyramidal", "donors": {"amine N of C₂H₄NO₂": 1, "carboxyl O of C₂H₄NO₂": 1, "carboxyl O of C₂H₅NO₂": 1, "OH": 1, "O": 1}, "the_ligands'_movable_protons_are_on": {"amine N": 1}, "free_energy_above_it_with_no_outer_waters_kJ_per_mol": {"ωB97M-V": 16.3, "PBE0-D3(BJ)": 13.5, "r²SCAN-D4": 15.2, "LC-ωPBE-D3(BJ)": 11.7}}, {"form": "[TiO(C₂H₄NO₂)₂]", "spin": "singlet", "shape": "square pyramidal", "donors": {"amine N of C₂H₄NO₂": 2, "carboxyl O of C₂H₄NO₂": 2, "O": 1}, "free_energy_above_it_with_no_outer_waters_kJ_per_mol": {"ωB97M-V": 24.9, "PBE0-D3(BJ)": 23.3, "r²SCAN-D4": 32.3, "LC-ωPBE-D3(BJ)": 16.6}}], "B3LYP-D4_harmonic_wavenumbers_cm⁻¹": "37 65 67 93 101 127 145 178 188 221 237 262 272 282 311 337 372 405 441 462 499 514 529 573 581 596 614 662 687 722 728 926 930 939 941 1074 1078 1083 1099 1162 1168 1309 1312 1313 1333 1364 1376 1418 1422 1584 1590 1676 1689 3073 3082 3131 3142 3478 3489 3548 3558 3782 3813", "B3LYP-D4_atoms_Å": "Ti 0.000 0.000 0.000; N -0.948 -0.768 -1.829; C -1.752 -1.983 -1.614; C -1.950 -2.216 -0.122; O -2.715 -3.082 0.300; O -1.233 -1.446 0.638; H -1.539 0.003 -2.152; H -0.250 -0.913 -2.563; H -1.224 -2.859 -2.019; H -2.731 -1.923 -2.110; N 1.421 -1.788 -0.285; C 1.883 -2.241 1.033; C 1.801 -1.097 2.033; O 1.046 -0.099 1.658; O 2.379 -1.134 3.115; H 2.211 -1.448 -0.838; H 1.024 -2.572 -0.808; H 2.906 -2.645 1.018; H 1.216 -3.034 1.404; O 1.075 0.962 -1.095; O -1.204 1.295 0.497; H 1.471 0.847 -1.971; H -1.082 2.227 0.255", "its_clusters_with_outer_waters": [{"hydrogen_bonds_given_to_the_outer_waters": 4, "hydrogen_bonds_taken_from_them": 4, "ωB97M-V_charge_on_them_e": 0.02, "B3LYP-D4_bonds_to_the_centre_Å": {"carboxyl O of C₂H₄NO₂": [1.971, 2.04], "amine N of C₂H₄NO₂": [2.173, 2.305], "OH": [1.792, 1.833]}, "ωB97M-V_chemical_potential_less_that_with_no_outer_waters_kJ_per_mol": -5.4}], "the_first_cluster's_B3LYP-D4_atoms_Å": "Ti 0.000 0.000 0.000; N -0.762 -0.592 -1.947; C -1.686 -1.734 -1.907; C -2.158 -1.982 -0.482; O -3.065 -2.776 -0.228; O -1.507 -1.311 0.418; H -1.261 0.237 -2.305; H 0.015 -0.761 -2.604; H -1.174 -2.648 -2.245; H -2.558 -1.583 -2.559; N 1.224 -1.947 -0.160; C 1.545 -2.438 1.186; C 1.483 -1.289 2.178; O 0.825 -0.246 1.773; O 2.004 -1.361 3.295; H 2.080 -1.694 -0.657; H 0.783 -2.686 -0.711; H 2.527 -2.928 1.247; H 0.785 -3.169 1.504; O 1.292 0.890 -0.866; O -1.117 1.389 0.430; H 1.536 1.210 -1.779; H -0.837 2.311 0.185; O 3.337 2.835 2.824; H 3.469 3.654 3.325; H 2.855 2.230 3.443; O 1.904 1.933 -3.233; H 1.095 2.499 -3.284; H 2.619 2.528 -2.898; O 2.063 1.110 4.547; H 1.143 1.383 4.687; H 1.998 0.220 4.123; O 2.265 3.201 0.326; H 1.970 2.305 0.048; H 2.633 3.089 1.237; O 3.762 3.519 -1.962; H 3.303 3.504 -1.086; H 3.775 4.451 -2.226; O -0.403 3.403 -3.046; H -0.597 4.145 -3.638; H -1.195 2.804 -3.088; O -2.446 1.649 -2.939; H -3.082 1.542 -3.661; H -2.984 1.802 -2.115; O -3.629 1.988 -0.528; H -2.827 1.611 -0.096; H -3.545 2.949 -0.333; O 1.561 -0.781 -3.811; H 1.337 -0.910 -4.744; H 1.755 0.178 -3.727; O -0.346 3.894 -0.326; H -0.306 3.790 -1.307; H 0.587 3.839 -0.015; O -1.734 -1.953 3.123; H -1.693 -1.742 2.165; H -2.545 -2.473 3.221; O -2.995 4.663 0.020; H -2.026 4.501 0.026; H -3.209 4.948 0.921"}, {"species": "[TiO(C₂H₄NO₂)₂(OH)]⁻", "spin": "singlet", "coordination_number": 6, "shape": "distorted octahedral", "opposite_each_other": ["O and amine N of C₂H₄NO₂", "OH and carboxyl O of C₂H₄NO₂", "amine N of C₂H₄NO₂ and carboxyl O of C₂H₄NO₂"], "bonds_to_the_centre": [{"donor": "carboxyl O of C₂H₄NO₂", "B3LYP-D4_lengths_Å": [2.031, 2.106], "ωB97M-V_bond_orders": [0.46, 0.37]}, {"donor": "amine N of C₂H₄NO₂", "B3LYP-D4_lengths_Å": [2.218, 2.431], "ωB97M-V_bond_orders": [0.35, 0.17]}, {"donor": "O", "B3LYP-D4_lengths_Å": [1.672], "ωB97M-V_bond_orders": [1.83]}, {"donor": "OH", "B3LYP-D4_lengths_Å": [1.899], "ωB97M-V_bond_orders": [0.79]}], "ωB97M-V_charges_e": {"Ti": 1.34, "C₂H₄NO₂, on average": -0.54, "OH": -0.49, "O": -0.76}, "most_positive_proton": {"on": "O", "ωB97M-V_charge_e": 0.392, "B3LYP-D4_bond_length_Å": 0.968}, "ωB97M-V_levels_eV": {"highest filled": -9.852, "lowest empty": 0.782}, "ωB97M-V_dipole_D": 16.97, "ωB97M-V_SMD_solvation_energy_kJ_per_mol": -350.5, "CCSD_T1_diagnostic": 0.0223, "B3LYP-D4_zero_point_energy_kJ_per_mol": 410.1, "symmetry_number": 0.5, "searched": {"relaxations by the learned potential": 528, "constitutions ranked by DFT": 63, "forms that DFT began to relax": 18}, "other_forms": [{"form": "[Ti(C₂H₄NO₂)₂(OH)₃]⁻", "spin": "singlet", "shape": "octahedral", "donors": {"amine N of C₂H₄NO₂": 2, "carboxyl O of C₂H₄NO₂": 1, "OH": 3}, "free_energy_above_it_with_no_outer_waters_kJ_per_mol": {"ωB97M-V": 25.0, "PBE0-D3(BJ)": 23.2, "r²SCAN-D4": 16.6, "LC-ωPBE-D3(BJ)": 30.5}}], "B3LYP-D4_harmonic_wavenumbers_cm⁻¹": "39 56 75 93 115 137 160 189 196 200 227 243 254 293 338 359 380 427 468 509 539 562 581 585 595 615 716 720 901 912 920 927 945 1010 1071 1084 1090 1159 1162 1312 1315 1344 1350 1381 1394 1425 1432 1584 1595 1636 1646 3055 3071 3109 3130 3486 3502 3553 3578 3812", "B3LYP-D4_atoms_Å": "Ti 0.000 0.000 0.000; N 1.545 0.130 -1.872; C 2.753 -0.599 -1.482; C 2.911 -0.648 0.036; O 1.850 -0.402 0.734; O 4.001 -0.947 0.539; H 1.172 -0.234 -2.749; H 1.756 1.117 -2.025; H 3.677 -0.195 -1.924; H 2.669 -1.648 -1.812; N -1.468 1.004 -1.325; C -1.574 2.446 -1.050; C -0.279 2.956 -0.422; O 0.505 2.044 0.027; O -0.059 4.174 -0.349; H -1.167 0.847 -2.290; H -2.379 0.548 -1.238; H -2.377 2.618 -0.317; H -1.811 3.031 -1.951; O -0.431 -1.654 -0.828; O -0.888 -0.031 1.417; H -1.073 -2.210 -0.362", "its_clusters_with_outer_waters": [{"hydrogen_bonds_given_to_the_outer_waters": 2, "hydrogen_bonds_taken_from_them": 8, "ωB97M-V_charge_on_them_e": -0.4, "B3LYP-D4_bonds_to_the_centre_Å": {"carboxyl O of C₂H₄NO₂": [2.028, 2.131], "amine N of C₂H₄NO₂": [2.195, 2.388], "O": [1.688], "OH": [1.872]}, "ωB97M-V_chemical_potential_less_that_with_no_outer_waters_kJ_per_mol": -21.4}], "the_first_cluster's_B3LYP-D4_atoms_Å": "Ti 0.000 0.000 0.000; N 1.327 0.169 -1.978; C 2.602 -0.505 -1.721; C 2.922 -0.511 -0.233; O 1.917 -0.341 0.567; O 4.080 -0.699 0.163; H 0.875 -0.221 -2.805; H 1.480 1.161 -2.162; H 3.451 -0.069 -2.269; H 2.524 -1.562 -2.023; N -1.605 0.967 -1.144; C -1.768 2.376 -0.761; C -0.464 2.929 -0.208; O 0.470 2.078 -0.021; O -0.370 4.145 0.062; H -1.394 0.888 -2.141; H -2.484 0.458 -0.987; H -2.518 2.453 0.039; H -2.110 3.007 -1.595; O -0.513 -1.657 -0.705; O -0.759 0.068 1.507; H -1.319 -2.106 -0.352; O -3.367 3.470 2.713; H -3.173 4.145 2.016; H -4.216 3.739 3.094; O -2.698 5.353 0.816; H -3.313 5.364 0.068; H -1.862 4.967 0.454; O 3.001 3.024 0.870; H 3.527 2.336 1.340; H 2.197 2.574 0.534; O 1.074 4.246 2.483; H 1.902 3.893 2.084; H 0.507 4.358 1.690; O -4.129 -0.300 -0.121; H -5.078 -0.185 -0.279; H -3.940 0.140 0.753; O 2.231 0.025 3.369; H 2.103 -0.223 2.428; H 1.524 0.696 3.523; O -0.794 -2.272 -3.289; H -0.642 -1.990 -2.344; H -1.015 -1.457 -3.763; O 4.528 1.127 2.267; H 3.790 0.828 2.847; H 4.530 0.440 1.566; O -3.292 0.740 2.211; H -3.316 1.717 2.332; H -2.348 0.521 2.009; O -2.936 -2.803 -0.042; H -3.056 -3.181 -0.943; H -3.440 -1.957 -0.056; O 0.088 1.806 3.492; H -0.273 1.285 2.738; H 0.398 2.659 3.110; O -3.018 -3.779 -2.667; H -3.785 -3.466 -3.170; H -2.258 -3.233 -2.991"}], "run_times": ["a search by a learned potential (OrbMol-v2, with a cheap continuum), with single points and forces by B3LYP-D4 in C-PCM water in PySCF, 2 runs (31 to 32 atoms): 819 to 1,106 s each on 16 vCPUs (AMD EPYC, Intel Xeon).", "relaxation of the likeliest forms by B3LYP-D4 in C-PCM water, in PySCF, 2 runs (28 to 29 atoms): 958 to 1,466 s each on 16 vCPUs (AMD EPYC, Intel Xeon).", "a search by a learned potential (OrbMol-v2, with a cheap continuum), with single points by B3LYP-D4 in C-PCM water in PySCF (3 atoms): 18 s on 8 vCPUs (AMD EPYC).", "relaxation of the likeliest forms by B3LYP-D4 in C-PCM water, in PySCF (3 atoms): 17 s on 4 vCPUs (AMD EPYC).", "vibrations by B3LYP-D4 in C-PCM water, in PySCF (3 atoms): 5 s on 4 vCPUs (AMD EPYC).", "def2-TZVPD single points in PySCF, in four functionals in SMD water, and in ωB97M-V also in C-PCM and a vacuum, 11 runs (3 to 23 atoms): 11 to 1,233 s each on 4 vCPUs (AMD EPYC, Intel Xeon).", "vibrations by B3LYP-D4 in C-PCM water, in PySCF, 5 runs (20 to 25 atoms): 611 to 1,011 s each on 16 vCPUs (AMD EPYC, Intel Xeon).", "a search for forms with more bound waters by a learned potential (OrbMol-v2, with a cheap continuum), with single points by B3LYP-D4 in C-PCM water in PySCF, 2 runs (25 to 26 atoms): 89 to 105 s each on 8 vCPUs (AMD EPYC).", "a search of outer waters by a learned potential (OrbMol-v2, with a cheap continuum), 2 runs (58 to 59 atoms): 640 to 1,702 s each on 32 vCPUs (AMD EPYC, Intel Xeon).", "relaxation with outer waters by B3LYP-D4 in C-PCM water, in PySCF, 4 runs (58 to 59 atoms): 1,091 to 1,627 s each on 16 vCPUs (AMD EPYC, Intel Xeon).", "a search of outer waters by a learned potential (OrbMol-v2, with a cheap continuum), with a closed-shell stand-in for the centre, 2 runs (58 to 59 atoms): 961 to 2,055 s each on 32 vCPUs (AMD EPYC, Intel Xeon).", "vibrations with outer waters by B3LYP-D4 in C-PCM water, in PySCF, 6 runs (58 to 59 atoms): 1,995 to 3,136 s each on 32 vCPUs (AMD EPYC).", "def2-TZVPD single points in PySCF, in three functionals in SMD water, 2 runs (58 to 59 atoms): 1,176 to 1,443 s each on 32 vCPUs (AMD EPYC, Intel Xeon).", "relaxation of the likeliest forms by B3LYP-D4 in C-PCM water, in PySCF (25 atoms): 745 s on 8 vCPUs (AMD EPYC).", "a search by a learned potential (OrbMol-v2, with a cheap continuum and a closed-shell stand-in for the centre), with single points and forces by B3LYP-D4 in C-PCM water in PySCF (31 atoms): 1,351 s on 16 vCPUs (AMD EPYC).", "def2-TZVPD single points in PySCF, in four functionals in SMD water, and in ωB97M-V also in C-PCM and a vacuum, 2 runs (25 atoms): 812 to 1,014 s each on 8 vCPUs (AMD EPYC, Intel Xeon)."]}